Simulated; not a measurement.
{"formula": "Cu2AuAsS4", "space_group": "I-42m", "property": "orbital make-up of the electronic states", "method": {"name": "r²SCAN, with Löwdin's projections of the states", "program": "our DFT code", "known_error": "In our tests on 61 crystals, our DFT code and VASP agreed within 0.05 eV on a centre and 1 point on a share nine times in ten, but another choice of orbitals often changes a share by 10 to 60% of itself, and typically moves a centre by 0.1 eV, or by 0.3 for an early metal's d and 0.7 for a metal's p."}, "notes": ["Our DFT code projects the states on free atoms' orbitals, made orthogonal by Löwdin's method, and our own script averages over energy, so counts and shares are approximate.", "A shell's centre is the mean energy of the middle 80% of its filled states, over all its element's atoms, and its marks are the means around their 10% and 90% points. Its count includes its share of the bonds, so a formally empty shell has one too.", "Energies are from the Fermi level, and states are counted down to −12 eV, or −17 for As 4s, As 4p and S 3p. A shell may have gaps between its marks, so its centre is a mean and needn't be a level. Weight in a distant band can pull a mark far out, and the centre too.", "Densities of states are of both spins, and are converged to about 5%, except beside narrow peaks and in dips. Those at the Fermi level are averaged over about 0.1 eV, so beside a steep edge they take in its tail.", "The rest of the states lies in shells that aren't named, such as most elements' outer s, or in no orbital, as between the atoms. Most metals' empty p shells aren't projected on, so their neighbours' counts and shares take in part of that weight.", "These states are calculated without spin–orbit coupling, which would split Au 5d.", "The remaining notes are on the crystal's structure and ground state.", "r²SCAN puts Cu's and Ag's filled d levels too high, so such a compound's gap is typically 0.6 to 1.1 eV too narrow, and can close."], "structure": {"cell": {"a": 5.463, "c": 10.349}, "sites": [["Cu", "4d", 0, 0.5, 0.25], ["Au", "2a", 0, 0, 0], ["As", "2b", 0, 0, 0.5], ["S", "8i", 0.2312, 0.2312, 0.3675]], "relaxed_in": "r²SCAN", "starting_structure": "a calculated one from the Alexandria database"}, "values": {"filled_shells": {"Cu 3d": {"electrons_per_atom": 9.7, "centre_eV": -2.35, "lower_mark_eV": -4.3, "upper_mark_eV": -1.1}, "Au 5d": {"electrons_per_atom": 9.7, "centre_eV": -3.79, "lower_mark_eV": -5.7, "upper_mark_eV": -1.6}, "As 4s": {"electrons_per_atom": 1.5, "centre_eV": -13.46, "lower_mark_eV": -16.6, "upper_mark_eV": -6.6}, "As 4p": {"electrons_per_atom": 2.7, "centre_eV": null, "lower_mark_eV": null, "upper_mark_eV": -2.4}, "S 3p": {"electrons_per_atom": 4.7, "centre_eV": -4.55, "lower_mark_eV": -7.1, "upper_mark_eV": -1.0}}, "states_at_the_fermi_level_per_eV_per_atom": 0.006, "mean_states_per_eV_per_atom_in_ranges_from_the_fermi_level": {"−1.5 to 0 eV": 0.66, "−0.3 to 0 eV": 0.092, "0 to 0.3 eV": 0.019, "0 to 1.5 eV": 0.17}, "shares_at_the_fermi_level_percent": {"S 3p": 51, "Cu 3d": 30, "Au 5d": 10, "As 4s": 3, "As 4p": 1, "the rest": 6}, "states_at_the_fermi_level_per_eV_per_atom_of_its_element": {"Cu 3d": 0.008, "Au 5d": 0.005, "As 4s": 0.001, "As 4p": 0.0, "S 3p": 0.007}}, "ground_state": {"method": "r²SCAN", "program": "our DFT code", "energy_above_hull_meV_per_atom": 103, "magnetic_order": "none"}, "notes_on_the_results": {"notes": ["Part of As 4p lies far down, among the s bands, which pull its lower mark down to −14.5 eV, and can pull its centre too, which comes out at −7.42 eV, so neither is given as a value.", "Within 1.5 eV of the Fermi level the density of states, per eV and atom and averaged over about 0.1 eV, is highest (1.22) at −1.45 eV. Within 1.5 eV of the Fermi level it is lowest (0.000) at the upper end of that range."]}, "run_times": {"this_property": ["Our DFT code, r²SCAN single point with density of states (8 atoms, 8×8×8 k-mesh, 14×14×14 k-mesh for the density of states): 21 s on 16 vCPUs (AMD EPYC)."]}}